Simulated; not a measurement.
{"formula": "Ti4Ni2Al5", "space_group": "P2/m", "property": "Bader charges", "method": {"name": "r²SCAN, with Bader's analysis of the density", "program": "our DFT code", "known_error": "In our tests on over 100 crystals, our DFT code's and VASP's mean charges of an element differed by 0.01 e in the median, and by about 0.3 e at most, in perchlorates, where our DFT code's match a calculation with all the electrons."}, "notes": ["Sites are numbered by element in the order of the structure's list, and are given only where an element's atoms differ by 0.05 e or more.", "A Bader charge is not an oxidation state: in a salt it's usually smaller, and in an alloy it also counts how the atoms share the space.", "Our own script averages the atoms' charges, and gives any maximum of the density on a bond between two like atoms of a non-metal or metalloid to those atoms.", "Electrons between the atoms, as in an electride, count as an atom's unless the density has a maximum there."], "values": {"mean_charges_e": {"Ti": 1.17, "Ni": -1.8, "Al": -0.22}, "charges_of_unlike_sites_e": {"Ti1": 1.22, "Ti2": 1.13, "Al1": -0.59, "Al2": -0.16, "Al3": -0.09}, "mean_basin_volumes_Å3": {"Ti": 11.2, "Ni": 17.8, "Al": 17.7}}, "structure": {"cell": {"a": 6.783, "b": 2.979, "c": 8.366, "beta": 94.41}, "sites": [["Ti", "2m", 0.2772, 0, 0.564], ["Ti", "2m", 0.3145, 0, 0.1412], ["Ni", "2n", 0.424, 0.5, 0.3642], ["Al", "1b", 0, 0.5, 0], ["Al", "2n", 0.0436, 0.5, 0.3283], ["Al", "2n", 0.3381, 0.5, 0.8558]], "relaxed_in": "r²SCAN", "starting_structure": "a calculated one from the Alexandria database"}, "ground_state": {"method": "r²SCAN", "program": "our DFT code", "energy_above_hull_meV_per_atom": 104, "magnetic_order": "none"}, "run_times": {"this_property": ["Our DFT code, r²SCAN single point with Bader charges (11 atoms, 540 k-points): 18 s on 16 vCPUs (AMD EPYC)."]}}